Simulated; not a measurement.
{"formula": "RbTlHgBr4", "space_group": "P2_1/m", "property": "relaxed structure and formation energy", "method": {"name": "r²SCAN+rVV10", "program": "our DFT code"}, "notes": ["A learned potential took the relaxation's first steps, and DFT finished it. No distortion of lower symmetry was looked for, except any that an order of spins or orbitals brings, so the crystal may be unstable against one.", "The values with spin–orbit coupling rest on a further run, with no atom moved. All the others leave it out. In our tests on six compounds, our DFT code and VASP differed by 0.01 eV per atom on average in the coupling's effect on the formation energy.", "The hull is built from a list of measured and predicted phases of these elements, in the same method. Most of those were relaxed by a learned potential and then loosely by DFT, which in a few left the potential's cell as it was.", "Without spin–orbit coupling, which lowers free atoms of Tl, Pb, Bi and Po, the cohesive energy is too high.", "A label such as Br1 counts that element's sites, in the structure's order.", "The formation energy is relative to bcc Rb, hcp Tl, solid Hg and solid Br₂.", "Our list of phases has no other structure of this formula, so none was compared.", "Without spin–orbit coupling, the gap in r²SCAN+rVV10 of a halide of Tl or Pb is typically about 10% too narrow."], "structure": {"cell": {"a": 7.592, "b": 7.435, "c": 9.1, "beta": 108.61}, "sites": [["Rb", "2e", 0.221, 0.25, 0.055], ["Tl", "2e", 0.2506, 0.25, 0.5664], ["Hg", "2e", 0.7645, 0.25, 0.2104], ["Br", "2e", 0.5728, 0.25, 0.3993], ["Br", "2e", 0.5931, 0.25, 0.9098], ["Br", "4f", -0.0186, 0.0117, 0.7256]], "relaxed_in": "r²SCAN+rVV10", "before_relaxation": {"source": "a calculated one from the Alexandria database", "space_group": "P2_1/m", "cell": {"a": 7.957, "b": 7.7, "c": 9.346, "beta": 108.01}, "sites": [["Rb", "2e", 0.2216, 0.25, 0.0587], ["Tl", "2e", 0.2446, 0.25, 0.5591], ["Hg", "2e", 0.7545, 0.25, 0.2029], ["Br", "2e", 0.5676, 0.25, 0.3909], ["Br", "2e", 0.5811, 0.25, 0.9111], ["Br", "4f", 0.0005, 0.0079, 0.731]]}}, "values": {"formation_energy_eV_per_atom": -1.069, "energy_above_hull_meV_per_atom": 33, "cohesive_energy_eV_per_atom": 2.48, "band_gap_eV": 2.88, "gap_is_direct": false, "least_direct_gap_eV": 2.91, "density_g_per_cm3": 5.53, "volume_Å3_per_atom": 34.77, "magnetic_order": "none", "formation_energy_with_spin_orbit_eV_per_atom": -1.044, "band_gap_with_spin_orbit_eV": 2.79, "least_direct_gap_with_spin_orbit_eV": 2.8, "dimensions_of_bonding": 3, "is_polar": false, "nearest_neighbours_Å": {"Hg–Br": 2.58, "Tl–Br": 3.27, "Rb–Br": 3.41}, "neighbours": {"Rb": "8 Br (6 at 3.41 to 3.48 and 2 at 3.95 Å) and 1 Hg at 3.91 Å [1 more Br at 4.52 Å]", "Tl": "6 Br at 3.27 to 3.37 Å [distorted TlBr₆ trigonal prism; 2 more Br at 3.93 Å]", "Hg": "4 Br (1 at 2.58, 1 at 2.63 and 2 at 2.67 Å) [HgBr₄ tetrahedron, angles 94 to 120°]", "Br1": "1 Hg at 2.58 Å, 1 Tl at 3.27 Å and 1 Rb at 3.41 Å", "Br2": "1 Hg at 2.63 Å, 1 Tl at 3.37 Å and 3 Rb (1 at 3.48 and 2 at 3.95 Å)", "Br3": "1 Hg at 2.67 Å, 2 Tl at 3.31 and 3.36 Å and 2 Rb at 3.46 and 3.48 Å"}, "lowest_mixture_of_other_formulas": [{"formula": "RbHgBr3", "space_group": "Pnma", "share_of_atoms": 0.476, "formation_energy_eV_per_atom": -1.157, "structure_is_by_analogy": true}, {"formula": "Tl4HgBr6", "space_group": "P4/mnc", "share_of_atoms": 0.393, "formation_energy_eV_per_atom": -0.865, "structure_is_from": "the Materials Project"}, {"formula": "Rb4HgBr6", "space_group": "R-3c", "share_of_atoms": 0.131, "formation_energy_eV_per_atom": -1.616, "structure_is_by_analogy": true}], "energy_above_that_mixture_meV_per_atom": 33}, "notes_on_the_results": {"notes": ["Through its 6 Br, Tl shares edges with 2 Tl and 1 Hg, and corners with 4 Hg. Through its 4 Br, Hg shares an edge with 1 Tl, and corners with 4 Tl. That count leaves out Rb.", "No moments survive from a start with parallel spins.", "The band gap is indirect, from Γ to a point near k = (0.24, 0, −0.01). At their nearest, the two edges' k-points lie 0.21 Å⁻¹ apart. The least direct gap lies at a point near k = (0.22, 0, −0.01). Here k is in the reciprocal axes of the conventional cell."], "on_the_method": {"known_error": "On compounds with a large volume per atom in our tests, it missed measured formation enthalpies by 0.06 eV per atom and volumes by 1.7% on average. Its competing phases and elements may have used any of our builds. Put on one zero, their energies agreed within 0.13 meV per atom in nine of ten, but about one magnetic run in fifty ended in another state."}}, "run_times": {"relaxation_and_ground_state": ["The learned potential PET-MAD, first guess at the structure, which DFT may not use (14 atoms): 18 s on 4 vCPUs (AMD EPYC).", "Our DFT code, r²SCAN+rVV10 single point (14 atoms, 3×3×3 k-mesh, spin-polarised): 5 s on 16 vCPUs (AMD EPYC).", "Our DFT code, r²SCAN+rVV10 single point (14 atoms, 18 k-points): 14 s on 4 vCPUs (Intel Xeon).", "Our DFT code, r²SCAN+rVV10 relaxation, 2 runs (14 atoms): 9 s (3×3×3 k-mesh, 8 steps) and 16 s (90 k-points, 2 steps) on 16 vCPUs (AMD EPYC).", "Our DFT code, r²SCAN+rVV10 single point with band energies, 3 runs (14 atoms, 3×3×3 k-mesh): from 8 s (bands at 36 k-points) to 15 s (bands at 30 k-points) on 16 vCPUs, summing to 34 s.", "Our DFT code, r²SCAN+rVV10 single point with band energies (14 atoms, 3×3×3 k-mesh, bands at 10 k-points): 24 s on 4 vCPUs (Intel Xeon).", "Our DFT code, r²SCAN+rVV10+SOC single point with band energies (14 atoms, 18 k-points, bands at 13 k-points): 12 s on 16 vCPUs (AMD EPYC).", "Together these used 24 vCPU-minutes."]}}